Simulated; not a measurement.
{"formula": "La8As4PS3", "space_group": "R-3m", "property": "phonon-limited electrical resistivity", "method": {"name": "Harmonic phonons and their coupling to the electrons by linear response in r²SCAN, without spin–orbit coupling, and then the Boltzmann equation, whose result our own script scales to the converged plasma energy", "program": "dft", "known_error": "In our tests it gave 0.35 to 1.6 times the measured resistivities of 37 compounds, and typically 0.85 times."}, "notes": ["As and P are ordered here on sites with like surroundings, over which a real sample may mix them at random. The resistivity is the ordered model's. Scattering by disorder is left out, and can far outweigh the phonons', so the disordered alloy's may be many times higher.", "The mesh of phonons stands for a supercell 12 Å wide. The electrons' smearing of 0.4 eV, with which the phonons were calculated, can hide a weak charge-density wave. For the sums over the Fermi surface, the phonons and their coupling were interpolated onto a much denser mesh.", "The resistivity that is given without an axis is the inverse of the conductivity's mean over directions, the mean free path is a mean too, and the plasma energy a root mean square.", "In our tests on 20 superconductors, λ in r²SCAN was typically 1.5 times the value inferred from experiment."], "caution": "Some of these results are doubtful; see the notes after them.", "values": {"resistivity_300K_microohm_cm": 21, "resistivity_by_axis_300K_microohm_cm": {"a": 22, "c": 21}, "resistivity_rise_300K_percent_per_K": 0.36, "resistivity_77K_microohm_cm": 3.3, "resistivity_of_8nm_wire_along_best_of_three_axes_300K_microohm_cm": 52, "current_weighted_mean_free_path_300K_nm": 11, "drude_lifetime_300K_fs": 16, "electronic_thermal_conductivity_by_wiedemann_franz_300K_W_per_m_K": 34, "plasma_energy_eV": 3.8, "plasma_energy_by_axis_eV": {"a": 3.8, "c": 3.9}, "root_mean_square_fermi_speed_1e6_m_per_s": 0.69, "states_of_both_spins_at_fermi_level_per_eV_per_atom": 0.33, "electron_phonon_coupling_lambda": 0.23, "transport_electron_phonon_coupling": 0.27, "phonon_energy_below_which_half_of_the_transport_coupling_lies_meV": 16, "phonon_energy_below_which_half_of_the_resistivity_at_77K_lies_meV": 14}, "structure": {"cell": {"a": 8.562, "c": 20.878}, "sites": [["La", "6c", 0, 0, 0.2499], ["La", "18h", 0.1655, 0.8345, 0.5824], ["As", "3a", 0, 0, 0], ["As", "9e", 0.5, 0, 0], ["P", "3b", 0, 0, 0.5], ["S", "9d", 0.5, 0, 0.5]], "relaxed_in": "r²SCAN+rVV10", "starting_structure": "a calculated one from the Alexandria database"}, "ground_state": {"method": "r²SCAN+rVV10", "program": "dft", "energy_above_hull_meV_per_atom": 5, "magnetic_order": "none"}, "notes_on_the_results": {"notes": ["The values aren't for the structure given, but for the one to which it relaxes again in r²SCAN without dispersion forces, where its volume is 1.2% larger.", "In μΩ cm, the resistivity is 1207 times the transport coupling, λ_tr, over the square of the plasma energy in eV, times 0.96 for how fully 300 K excites the phonons, and times 0.99 for the rest: the current favours the states that scatter least, and the bands change within kT of the Fermi level. The rise with temperature and the value at 77 K are by Ziman's formula, which at 77 K lay 10 to 80% above the full Boltzmann equation in our tests.", "The wire is a square one along a, the best of three directions at right angles, whose walls scatter every electron diffusely. Wires in other directions may differ: in our two tests on cubic metals, they gave up to 7% more in NiAl, and about twice as much in ReO₃.", "The mean free path isn't scaled to the converged plasma energy, and its convergence with the mesh for the Fermi surface wasn't checked. With an eighth of the points on the mesh for the Fermi surface, the resistivity comes out 2% lower, and changes by up to 2% along single directions, and the wire's differs by 1%. The full mesh's density of states is within 3% of the converged one. The phonons' own mesh wasn't refined. At q = (0, 0, 1.5) and q = (0.5, 0, 0.5) in the reciprocal axes of the cell that is given, where a distortion would double the primitive cell, the phonons are merely interpolated, so an instability there could be missed."]}, "run_times": {"this_property": ["r²SCAN single point (16 atoms, 3×3×3 k-mesh): 24 s on 4 vCPUs (Intel Xeon).", "r²SCAN single point (16 atoms, 6×6×6 k-mesh): 16 s on 16 vCPUs (Intel Xeon).", "r²SCAN relaxation (16 atoms, 108 k-points, 4 steps): 15 s on 16 vCPUs (Intel Xeon).", "r²SCAN DFPT electron–phonon coupling with its ground state, Boltzmann resistivity and Eliashberg equations (16 atoms, 108 k-points, 4-point q-mesh, 2,048-point fine k- and q-mesh): 91 min on 60 vCPUs (Intel Xeon).", "Together these used 91 vCPU-hours."]}}